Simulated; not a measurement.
{"material": "amorphous B₅₃Si₄₇ oxynitride with 32% N", "nominal_atomic_percent": {"B": 21.24, "N": 19.18, "O": 40.75, "Si": 18.83}, "how_its_cells_were_made": "The learned potential PET-MAD-S 1.6 cooled 6 melts of about 101 atoms (starting temperature 3900 to 4300 K) at 110 to 120 K/ps, with its pressure corrected to DFT's, to 45% of their starting temperature, and then to 300 K in a few ps. VASP, in r²SCAN+rVV10 without spin, then relaxed each glass's atoms and volume at 0 K. Springs kept the hot anions from pairing. So fast a quench leaves more disorder than a real glass has, and the composition may really crystallise or unmix.", "caution": "Some of these results are doubtful; see the notes after them.", "cell": "Number 4 of 6. One cell's values scatter about the glass's.", "atoms_in_the_cell": {"B": 21, "N": 19, "O": 41, "Si": 19}, "structure": {"method": "A learned potential's quench, last relaxed in r²SCAN+rVV10 by our DFT code.", "cubic_cell_side_angstrom": 11.185, "positions_angstrom": {"B": [[7.51, 6.96, 1.86], [10.14, 3.46, 4.94], [9.59, 3.03, 7.8], [5.99, 3.36, 5.28], [7.13, 8.52, 3.79], [4.12, 10.61, 4.97], [10.13, 5.13, 6.8], [0.55, 1.96, 7.52], [7.34, 4.9, 0.45], [9.74, 0.15, 1.51], [7.19, 3.31, 7.39], [6.59, 10.74, 3.81], [10.12, 8.77, 9.96], [0.18, 8.06, 0.67], [5.33, 1.36, 4.14], [2.81, 3.08, 7.91], [7.13, 2.26, 0.35], [2.13, 0.49, 4.01], [7.84, 0.35, 1.63], [8.98, 9.0, 0.95], [2.18, 3.28, 0.5]], "N": [[10.38, 1.82, 7.34], [10.45, 6.57, 6.88], [8.23, 2.87, 8.0], [3.72, 8.68, 10.76], [10.13, 10.73, 5.32], [3.78, 3.89, 8.13], [5.33, 11.08, 4.39], [1.78, 2.24, 7.71], [1.27, 10.53, 3.67], [7.07, 0.87, 0.35], [6.16, 3.82, 6.66], [1.26, 8.81, 1.29], [6.64, 7.54, 3.03], [8.73, 10.29, 1.38], [2.87, 4.08, 4.16], [7.19, 3.53, 0.46], [10.08, 8.73, 8.67], [10.21, 8.77, 0.13], [7.48, 9.65, 4.39]], "O": [[2.46, 11.14, 1.39], [1.39, 10.15, 6.34], [9.7, 4.59, 5.59], [2.72, 6.58, 1.0], [8.3, 7.82, 1.19], [3.01, 3.33, 1.6], [1.47, 4.39, 0.14], [4.27, 6.3, 3.47], [8.62, 8.59, 6.46], [2.56, 11.02, 9.94], [0.16, 3.5, 4.31], [4.26, 5.64, 6.08], [9.41, 2.29, 4.97], [4.55, 2.0, 3.23], [0.96, 5.28, 2.57], [0.09, 8.33, 4.92], [5.66, 5.85, 8.38], [8.13, 6.76, 8.23], [5.97, 9.69, 0.6], [1.11, 5.85, 5.1], [5.39, 7.09, 0.94], [2.07, 2.14, 10.97], [3.86, 8.53, 2.31], [0.21, 6.71, 0.5], [6.96, 0.31, 2.78], [8.12, 0.25, 6.37], [7.36, 5.62, 10.45], [7.47, 5.64, 1.65], [11.08, 0.07, 1.37], [3.84, 9.39, 5.55], [1.94, 7.68, 6.65], [5.17, 10.61, 9.57], [4.46, 0.94, 0.28], [5.55, 4.23, 4.34], [10.24, 4.27, 7.86], [6.29, 7.92, 9.79], [9.01, 1.24, 1.84], [3.33, 9.36, 8.08], [1.95, 1.68, 3.36], [3.12, 0.41, 4.94], [6.16, 2.05, 4.99]], "Si": [[4.97, 7.34, 2.5], [9.54, 1.04, 6.01], [5.71, 11.16, 11.06], [3.67, 9.91, 9.53], [0.58, 7.12, 5.92], [9.34, 7.66, 7.63], [0.42, 9.93, 5.03], [1.25, 4.68, 4.04], [4.9, 4.84, 7.38], [2.63, 9.14, 6.66], [6.87, 6.5, 9.22], [4.2, 5.1, 4.55], [1.36, 5.7, 1.07], [3.15, 2.75, 3.1], [5.4, 8.34, 11.06], [1.13, 10.42, 1.95], [2.86, 8.22, 1.01], [8.59, 10.0, 5.71], [2.87, 0.76, 0.05]]}}, "density": {"method": "The volume that VASP's r²SCAN+rVV10 gave after the learned potential's quench.", "known_error": "It was 4% from the measured density (root mean square) in 45 oxide glasses and dense films.", "g_per_cm3": 2.0}, "thermal_conductivity": {"method": "Calculated by the harmonic theory of Allen and Feldman, in r²SCAN+rVV10 without spin, by our plane-wave PAW DFT code. That relaxed the cell's atoms again at its volume, to 0.003 eV/Å, and found its force constants by perturbation theory, at 500 eV and Γ. They were interpolated to 4×4×4 wavevectors, with the long-ranged forces of the Born charges. A mode's diffusivity sums its couplings to the others by the heat flux, and we gave that sum's delta function a Gaussian's standard deviation of 1.8 meV, which is four spacings of the lower half of the modes. The modes have Bose–Einstein statistics, and the structure is frozen at every temperature. Anharmonicity, the long free paths of sound waves, any electrons' heat and a film's interfaces are left out.", "known_error": "It usually reads low, and it failed its check on films. For about 55 bulk oxide glasses at room temperature, it gave a median 0.8 of the measured value, and 0.65 to 1.1 for eight in ten. About a quarter of those were measured as diffusivities, which we multiplied by our own heat capacities. For 19 oxide and nitride films the median was 0.8 too, but that range was 0.5 to 1.6, and it predicted the changes between one laboratory's films no better than assuming none. In–Zn and In–Ga–Zn oxides read 0.45 to 0.75, and no oxide of Hf or Zr could be checked. Other temperatures are nearly unchecked, and the cold values can be much lower still, as Si₃N₄'s was at 100 K.", "at_300_k_w_per_m_k": 0.768, "along_x_y_and_z_at_300_k_w_per_m_k": [0.717, 1.02, 0.567], "by_temperature_w_per_m_k": {"100 K": 0.346, "150 K": 0.496, "200 K": 0.61, "250 K": 0.698, "300 K": 0.768, "400 K": 0.868, "500 K": 0.934, "600 K": 0.979}}, "dielectric_response": {"method": "Perturbation theory in r²SCAN+rVV10 by our DFT code, on a shifted 2×2×2 mesh, with the ions' part from the harmonic modes at Γ. One soft mode can dominate that part in a cell.", "known_error": "These weren't themselves checked against measurements. In 356 oxide cells both constants were a median 2% above those of a method in VASP, whose static constant erred by about 25% against measured oxides. That one was 1.6 to 1.8 times too high for five of nine films with much La or Zr, and only 0.4 to 0.6 of the four highest measured constants, those of Nb₂O₅, SrTa₂O₆, LaLuO₃ and a bismuth borate.", "electronic_dielectric_constant": 2.43, "static_dielectric_constant": 4.01, "mean_born_charges_e": {"B": 2.05, "N": -1.93, "O": -1.64, "Si": 3.21}}, "notes_on_the_results": {"caution": ["In this cell, as last relaxed in r²SCAN+rVV10 by our DFT code, boron has only two neighbours within 2 Å at 6 of 21 sites. The learned potential's fast quench often leaves such atoms, which a real glass needn't have. In r²SCAN+rVV10, cells with them typically have a harmonic mode at 1,800 to 2,100 cm⁻¹, which cells without them lack."]}, "run_times": ["r²SCAN+rVV10 relaxation, perturbation theory with a field and Allen–Feldman sums in our DFT code (100 atoms): 463 s on 16 vCPUs (AMD EPYC)."]}